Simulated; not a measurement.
{"formula": "KSeF5", "space_group": "Pnma", "property": "band gap", "method": {"name": "HSE06, without phonons or spin–orbit coupling, but for the values that name the coupling", "program": "dft"}, "notes": ["Coordinates of k are in the reciprocal axes of the conventional cell."], "caution": "The crystal's structure or ground state is in some doubt; see the notes after the results.", "structure": {"cell": {"a": 9.703, "b": 5.914, "c": 7.526}, "sites": [["K", "4c", 0.1611, 0.25, 0.1376], ["Se", "4c", 0.0847, 0.25, 0.6426], ["F", "4c", 0.2572, 0.25, 0.7053], ["F", "8d", 0.0689, 0.0279, 0.8172], ["F", "8d", 0.1449, 0.0305, 0.4807]], "relaxed_in": "r²SCAN", "starting_structure": "a guess, made by putting other elements into another crystal's structure, and relaxing or resizing it with learned potentials"}, "values": {"band_gap_eV": 6.26, "gap_type": "direct", "valence_top_at": "Γ", "conduction_bottom_at": "Γ", "least_direct_gap_eV": 6.26, "band_gap_with_spin_orbit_eV": 6.25}, "ground_state": {"method": "r²SCAN", "program": "dft", "energy_above_hull_meV_per_atom": 0, "band_gap_eV": 5.15, "magnetic_order": "none"}, "notes_on_the_results": {"notes": ["The valence bands are as high at a point near k = (0, 0.2, 0), to within 0.01 eV.", "The gap with spin–orbit coupling is HSE06's, less the 0.01 eV that the coupling takes from the gap in r²SCAN on this structure.", "The remaining notes are on the crystal's structure and ground state.", "Learned potentials relaxed some other structures of this formula and put them higher, and DFT didn't calculate them, so one may still be lower."], "on_the_method": {"known_error": "In our tests on 19 halides to which it gave over 6 eV, HSE06 was 2 eV narrower than the measured gap on average."}}, "run_times": {"this_property": ["HSE06 single point with band energies (28 atoms, 18 k-points, bands at 7 k-points): 34 s on 16 vCPUs (Intel Xeon).", "r²SCAN+SOC single point with band energies (28 atoms, 24 k-points, with a search for the band edges over many further k-points): 33 s on 16 vCPUs (Intel Xeon).", "Together these used 18 vCPU-minutes.", "Of these, the runs added for a study of the band edges with spin–orbit coupling (methods run: r²SCAN+SOC) used 8.8 vCPU-minutes.", "A calculation may also rest on runs that weren't added for it."]}}